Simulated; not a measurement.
{"formula": "CoSb2O6", "space_group": "P4_2/mnm", "property": "relaxed structure and ground state", "method": {"name": "LAK", "program": "VASP 6.6.1", "in_general": "The crystal is relaxed with density functional theory in VASP, a plane-wave PAW code, using LAK, a meta-GGA functional, with spin. DFT starts from a learned potential's guess (PET-MAD or PET-OMat) where that lies near the starting structure, and from the starting structure too where the guess goes far. A few collinear magnetic orders are tried wherever a moment survives, and the relaxation keeps the starting symmetry unless such an order lowers it. All this is at 0 K, for perfectly ordered crystals, without zero-point energy, spin–orbit coupling, a Hubbard U or long-range dispersion forces. VASP gives the energies, forces and stresses, and our own optimiser moves the atoms and the cell, with the stress corrected for the finite cutoff."}, "structure": {"cell": {"a": 4.702, "c": 9.418}, "sites": [["Co", "2a", 0, 0, 0], ["Sb", "4e", 0, 0, 0.3323], ["O", "4f", 0.3102, 0.3102, 0], ["O", "8j", 0.3018, 0.3018, 0.3269]], "relaxed_in": "LAK", "starting_structure": "a measured one from the Crystallography Open Database", "before_relaxation": {"space_group": "P4_2/mnm", "cell": {"a": 4.65, "c": 9.276}, "sites": [["Co", "2a", 0, 0, 0], ["Sb", "4e", 0, 0, 0.3358], ["O", "4f", 0.3082, 0.3082, 0], ["O", "8j", 0.3026, 0.3026, 0.3264]]}}, "values": {"volume_Å3_per_atom": 11.57, "density_g_per_cm3": 6.36, "formation_energy_eV_per_atom": -1.561, "band_gap_eV": 0.12, "least_direct_gap_eV": 0.12, "magnetic_order": "antiferromagnetic", "net_spin_moment_μB_per_formula_unit": 0.0, "largest_atomic_spin_moment_μB": 2.62}, "measured": ["Measured at an unlisted temperature: a = 4.650 Å and c = 9.276 Å (Reimers et al., Journal of Solid State Chemistry 83, 20, 1989; COD 1530639). The relaxed volume is 3.8% larger. In the measured cell, the relaxed fractional coordinates put every atom within 0.04 Å of its measured place."], "notes_on_the_results": {"notes": ["Relaxed CoSb₂O₆: space group P4_2/mnm, 18 atoms in the primitive cell, 11.57 Å³ per atom, 6.36 g/cm³", "Neighbours: Co has 6 O (2 at 2.06 and 4 at 2.10 Å) [CoO₆ octahedron, angles 78 to 102°]. Sb has 6 O (2 at 2.00, 2 at 2.01 and 2 at 2.02 Å) [SbO₆ octahedron, angles 77 to 100°]. O1 has 2 Sb at 2.02 Å and 1 Co at 2.06 Å. O2 has 2 Sb at 2.00 and 2.01 Å and 1 Co at 2.10 Å. The shortest Co–Sb distance is 3.13 Å and Sb–Sb 3.16 Å.", "Formation energy: −1.561 eV per atom, from ferromagnetic fcc Co (space group Fm-3m; LAK puts this form 66 meV per atom lower than hcp Co), rhombohedral Sb (space group R-3m) and O₂ molecules.", "Magnetism: undecided, since the lowest states are too close to rank with confidence. One has a net moment of 3.0 μB per formula unit, and the results here are for another, which is antiferromagnetic, with no net moment. Spins are opposed in half of the Co–Co pairs at 4.70 Å and in half at 5.76 Å. The spins form (100) layers 2.4 Å apart, two up and two down. The moments within atomic spheres, whose radii are about 0.4 of each atom's shortest bond and so grow with it, are Co ±2.62, O1 ±0.04, O2 ±0.04 μB.", "This is the lowest state found from six collinear starts. On the structure relaxed from parallel spins, rougher runs with fewer k-points give the states these energies in meV per Co, by the share of Co–Co pairs that are opposed: this order (half at 4.70 Å and half at 5.76 Å), −4.9; parallel, 0; all at 4.70 Å and half at 5.76 Å, +0.5; none at 4.70 Å and half at 5.76 Å, +1.3. With the full k-points, and relaxed only where that promised a gain, this state lies 5.4 meV per Co below parallel spins. Relaxing this order promised next to no gain, so its structure is the one to which the parallel start relaxed. The list leaves out further states, from +3.3 up.", "Band gap (LAK): 0.12 eV, direct. That is in the zone of the magnetic cell, which is twice as large as the crystal's primitive cell and folds its bands."]}, "run_times": {"this_calculation": ["VASP, LAK single point, 5 runs (light settings): from 7.7 min (18 atoms, 64 k-points) to 37 min (36 atoms, 32 k-points, spin-polarised) on 4 vCPUs (AMD EPYC), summing to 78 min.", "VASP, LAK single point, 6 runs (spin-polarised): from 12 min (18 atoms, 216 k-points) to 73 min (36 atoms, 108 k-points) on 16 vCPUs, summing to 3.0 h.", "The learned potential PET-OMat, finite-difference Hessian to precondition DFT's relaxation (18 atoms): 14 s on 4 vCPUs (AMD EPYC).", "VASP, LAK relaxation (18 atoms, 100 k-points, spin-polarised, 4 steps): 16 min on 16 vCPUs (AMD EPYC).", "VASP, LAK single point with band energies (36 atoms, 108 k-points, bands at 65 k-points, spin-polarised): 55 min on 32 vCPUs (AMD EPYC).", "Together these used 87 vCPU-hours."]}}